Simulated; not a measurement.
{"formula": "Cu5GaGe", "space_group": "Cmcm", "property": "electric field gradients and quadrupole couplings", "method": {"name": "r²SCAN", "program": "dft", "known_error": "In our tests on 74 crystals, 83 quadrupole couplings of various elements lay typically 10% from the measured ones, and within 25% four times in five, though small ones can be far off."}, "notes": ["The gradients are for atoms at rest. Vzz is the tensor's principal value of largest size. A coupling is the size of eQVzz/h, for the isotope's tabulated quadrupole moment Q (Stone, IAEA, INDC(NDS)-0833, 2021). A site's number counts its element's sites in the structure's order."], "caution": "Some of these results are doubtful; see the notes after them.", "structure": {"cell": {"a": 7.531, "b": 4.984, "c": 9.77}, "sites": [["Cu", "4c", 0, 0.0942, 0.25], ["Cu", "16h", 0.2283, 0.3556, 0.1164], ["Ga", "4a", 0, 0, 0], ["Ge", "4c", 0, 0.6087, 0.25]], "relaxed_in": "r²SCAN", "starting_structure": "a calculated one from the Alexandria database"}, "values": {"sites": {"Cu1": {"Vzz_1e21_V_per_m2": -2.0, "asymmetry": 0.2, "Vzz_axis": "along a", "isotope": "63Cu", "quadrupole_coupling_size_MHz": 10.6, "highest_NQR_line_MHz": 5.36}, "Cu2": {"Vzz_1e21_V_per_m2": 2.72, "asymmetry": 0.3, "Vzz_axis": "at 50° to its shortest bond (to Ga)", "isotope": "63Cu", "quadrupole_coupling_size_MHz": 14.5, "highest_NQR_line_MHz": 7.34}, "Ga": {"Vzz_1e21_V_per_m2": 10.8, "asymmetry": 0.44, "isotope": "69Ga", "quadrupole_coupling_size_MHz": 44.6, "highest_NQR_line_MHz": 23.0}, "Ge": {"Vzz_1e21_V_per_m2": 5.2, "asymmetry": 0.42, "isotope": "73Ge", "quadrupole_coupling_size_MHz": 24.6, "highest_NQR_line_MHz": 4.05}}}, "ground_state": {"method": "r²SCAN", "program": "dft", "energy_above_hull_meV_per_atom": 82, "magnetic_order": "none"}, "notes_on_the_results": {"notes": ["By Löwdin's projections, Cu1's d orbitals hold 9.74 electrons, and dxy + dx²−y² − (dxz + dyz)/2 − dz² is −0.08, with z along the axis of Vzz; Cu2's d orbitals hold 9.76 electrons, and dxy + dx²−y² − (dxz + dyz)/2 − dz² is +0.01, with z along the axis of Vzz. These counts move charge from anions to cations, so they compare only between sites with like neighbours, and to about 0.03 electron. A positive imbalance makes Vzz more positive, but uneven p orbitals, which aren't counted, often outweigh it.", "At Ga and Ge, a coarser mesh of k-points may change the gradient by up to a quarter, or by 0.04 × 10²¹ V/m² where it is small."]}, "run_times": {"this_property": ["r²SCAN single point with electric field gradients, 2 runs (14 atoms): 20 s (1,080 k-points) and 21 s (480 k-points) on 16 vCPUs (Intel Xeon).", "r²SCAN single point (14 atoms, 480 k-points): 40 s on 16 vCPUs (Intel Xeon).", "Together these used 22 vCPU-minutes."]}}